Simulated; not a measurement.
{"formula": "YIn3Te6", "space_group": "P2_1/m", "property": "Bader charges", "method": {"name": "r²SCAN+rVV10, with Bader's analysis of the density", "program": "our DFT code", "known_error": "In our tests on over 100 crystals, our DFT code's and VASP's mean charges of an element differed by 0.01 e in the median, and by about 0.3 e at most, in perchlorates, where our DFT code's match a calculation with all the electrons."}, "notes": ["Sites are numbered by element in the order of the structure's list, and are given only where an element's atoms differ by 0.05 e or more.", "A Bader charge is not an oxidation state: in a salt it's usually smaller, and in an alloy it also counts how the atoms share the space.", "Our own script averages the atoms' charges, and gives any maximum of the density on a bond between two like atoms of a non-metal or metalloid to those atoms.", "The values leave out spin–orbit coupling."], "caution": "The crystal's structure or ground state is in some doubt; see the notes after the results.", "structure": {"cell": {"a": 12.147, "b": 4.324, "c": 12.689, "beta": 111.62}, "sites": [["Y", "2e", 0.2038, 0.25, 0.0481], ["In", "2e", 0.3356, 0.25, 0.4386], ["In", "2e", 0.5977, 0.25, 0.1699], ["In", "2e", 0.9726, 0.25, 0.704], ["Te", "2e", 0.1072, 0.25, 0.459], ["Te", "2e", 0.2325, 0.25, 0.799], ["Te", "2e", 0.5616, 0.25, 0.3943], ["Te", "2e", 0.593, 0.25, 0.9325], ["Te", "2e", 0.7579, 0.25, 0.7503], ["Te", "2e", 0.9675, 0.25, 0.1002]], "relaxed_in": "r²SCAN+rVV10", "starting_structure": "a calculated one from the Alexandria database"}, "values": {"mean_charges_e": {"Y": 1.81, "In": 0.91, "Te": -0.76}, "charges_of_unlike_sites_e": {"Te1": -0.53, "Te2": -0.66, "Te3": -0.63, "Te4": -0.87, "Te5": -0.86, "Te6": -0.99}, "mean_basin_volumes_Å3": {"Y": 16.6, "In": 20.3, "Te": 38.7}}, "ground_state": {"method": "r²SCAN+rVV10", "program": "our DFT code", "energy_above_hull_meV_per_atom": 80, "magnetic_order": "none"}, "notes_on_the_results": {"notes": ["The remaining notes are on the crystal's structure and ground state.", "The ground state's band edges weren't searched for again with spin–orbit coupling, so its gap with that may be too wide.", "In r²SCAN+rVV10, a gap as narrow as this crystal's is often half the real one, or less."]}, "run_times": {"this_property": ["Our DFT code, r²SCAN+rVV10 single point with Bader charges (20 atoms, 70 k-points): 36 s on 16 vCPUs (Intel Xeon)."]}}